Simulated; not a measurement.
{"material": "amorphous Ga₂O₃", "defect": "Ca in place of Ga", "method": "These results are calculated by density functional theory, in the hybrid HSE06 unless a key names another functional. The film is modelled by 6 periodic cells, with no surface, which were chosen from 8 for a low energy and a wide gap. First the learned potential PET-MAD-S 1.6 quenched them from the melt at about 50 K/ps, with springs to keep hot anions from pairing. r²SCAN then aged each by keeping whichever of over 100 local disturbances lowered it, and r²SCAN+rVV10 relaxed it to zero stress. Plain r²SCAN then relaxed its atoms once more. Each site is a random Ga atom of a cell. The film only relaxes about the defect, and isn't melted or annealed with it, so an impurity that was there during growth may be bonded otherwise. Our plane-wave PAW DFT code relaxed each charge at fixed volume and spin, first in r²SCAN (500 eV) from distorted starts and from the neighbouring charges' structures, and then in HSE06 (450 eV) from the best of those, at the k-point (¼, ¼, ¼), with Γ too for the band edges. Spin–orbit coupling and zero-point motion are left out. Charged cells have Kumagai and Oba's correction, and vertical levels that of Gake et al., both in our own code, with the film's dielectric constants from perturbation theory in r²SCAN, at Γ in one to three of its cells.", "known_error": "In our tests, mostly on vacancies, H and main-group guests in oxides and nitrides, a site's thermodynamic level in HSE06 moved by 0.05 eV in VASP at the same structures (root mean square), by 0.2 in a cell four times as large, and by 0.2 with 60% more starts, which moved a mean of six sites by 0.1. Most hardly moved, and a few by 1 eV or more. Those starts moved HSE06's vertical levels by 0.4 eV, and formation energies in both HSE06 and r²SCAN by 0.2, apart from two sites in Si₃N₄. Where we compared them, HSE06's gaps of such cells lay from about 1.5 eV under measured ones (SiO₂ and AlN) to about 1 over (Nb₂O₅), so whether a level near an edge is in a real film's gap isn't settled.", "check_against_measurements": "In HSE06, eleven vertical levels in amorphous oxides were 0.9 eV from measured absorption, photoemission and detrapping energies (root mean square), which misses our bar of 0.6, though an absorption also has the attraction that these leave out. The error in a change was 1.2 eV, against 2.1 for predicting none. HSE06's thermodynamic levels in two silicate glasses failed against redox potentials in melts: under 80% of pairs were in order, and changes were worse than predicting none. A melt compensates each charge and these cells don't, and the errors follow the defect's charge, by about 1 eV for each unit.", "definitions": "A level is the Fermi level at which two relaxed charges are equal in energy, whatever barrier lies between them. A vertical level keeps the atoms of its first charge, and has no attraction between electron and hole. Each method's edges are its own highest filled and lowest empty levels of the same cell with nothing added. They can be tail states, and they and the film's own traps can lie on the miscoordinated atoms that a fast quench leaves. U is the level at which a charge gains an electron less that at which it loses one. It is given only at sites where every carrier is on or beside the defect, and the spin on the Ca changes in both steps with no bond between anions made or broken, so its mean needn't be the difference of the mean levels. A carrier counts as spread if under about half of it lies in a sphere of 15 atoms' volume. So small a cell can't hold a shallow, hydrogen-like state. A state with no unpaired electron is spin-restricted. Each method has its own state of each charge, which is the lowest that it found, except that one with a spread carrier has to be 0.7 eV lower to count, and one with a carrier trapped elsewhere 0.5 eV. Charges that weren't tried can be lower, as the film itself can trap further carriers. A bond is any contact within 0.45 Å of the covalent radii's sum that no third atom bridges at over 80°. Formation energies have the Fermi level at the method's own valence edge, and exchange atoms with fcc Ca and α-Ga. They leave out what the glass itself gained, where undoing the defect shows a gain. If the Ca held all the change, its formal valence would be the charge plus 3. An atom's spin or share is that in its Voronoi cell.", "charges_tried": ["0", "−1"], "site": "6 of 6", "place_angstrom": [10.46, 2.01, 8.88], "bonds_of_the_Ga_that_was_there_in_r2scan": "O at 1.85, O at 1.86, O at 1.87, O at 1.90 Å", "the_host_cells_atoms_by_number_of_bonds_in_r2scan": {"Ga": {"4": 22, "5": 18, "6": 2}, "O": {"2": 3, "3": 56, "4": 4}}, "structure_before_relaxing_made_from_the_r2scan_host": {"lattice_angstrom": [[10.767, -0.296, 0.068], [-0.297, 10.896, -0.041], [0.068, -0.041, 10.843]], "positions_angstrom": {"Ga1": [1.14, 9.29, 4.59], "Ga2": [8.13, 7.17, 9.25], "Ga3": [4.79, 4.86, 0.23], "Ga4": [2.76, 0.01, 2.78], "Ga5": [1.93, 0.48, 8.75], "Ga6": [9.62, 10.47, 2.36], "Ga7": [2.63, 6.65, 9.75], "Ga8": [4.43, 1.13, 6.6], "Ga9": [5.37, 4.27, 3.19], "Ga10": [-0.05, 8.77, 7.74], "Ga11": [5.37, 4.88, 6.39], "Ga12": [1.69, 6.55, 6.71], "Ga13": [8.33, 4.07, 7.97], "Ga14": [5.57, 1.28, 2.25], "Ga15": [6.08, 7.31, 3.98], "Ga16": [6.95, 11.04, 4.67], "Ga17": [4.02, 10.32, 0.0], "Ga18": [9.45, 6.31, 5.85], "Ga19": [8.25, 4.19, 0.0], "Ga20": [6.28, 8.05, 6.69], "Ga21": [5.65, 3.15, 8.64], "Ga22": [2.65, 7.14, 3.75], "Ga23": [8.39, 2.48, 2.87], "Ga24": [3.41, 2.12, 11.18], "Ga25": [9.33, 2.96, 5.45], "Ga26": [10.01, 5.32, 2.82], "Ga27": [4.48, 9.49, 4.92], "Ga28": [5.53, 7.92, 10.11], "Ga29": [7.33, 6.42, 1.52], "Ga30": [8.85, 9.33, 5.57], "Ga31": [0.51, 1.8, 3.92], "Ga32": [7.67, 0.89, 7.79], "Ga33": [1.18, 8.7, 1.13], "Ga34": [2.63, 3.78, 7.97], "Ga35": [0.85, 4.3, 10.81], "Ga36": [6.8, 9.46, 1.71], "Ga37": [7.45, 1.35, 10.71], "Ga38": [3.2, 9.1, 7.88], "Ga39": [9.34, 10.01, 10.29], "Ga40": [2.76, 3.79, 5.13], "Ga41": [2.18, 4.18, 2.38], "O42": [0.66, 10.89, 3.37], "O43": [6.39, 8.95, 4.95], "O44": [4.17, 9.08, 9.45], "O45": [4.62, 4.16, 4.86], "O46": [1.85, 3.05, 0.83], "O47": [8.11, 0.2, 9.44], "O48": [8.92, 5.49, 1.32], "O49": [6.5, -0.11, 2.95], "O50": [2.04, 2.83, 3.69], "O51": [9.03, 2.27, 7.66], "O52": [2.38, 5.37, 3.85], "O53": [0.07, 2.28, 5.57], "O54": [6.5, 7.65, 8.47], "O55": [3.31, 2.58, 6.48], "O56": [-0.04, 7.01, 7.15], "O57": [5.67, 0.92, 0.41], "O58": [4.03, 4.42, 1.88], "O59": [1.33, 8.23, 2.96], "O60": [5.92, 6.48, 5.75], "O61": [3.74, 1.43, 2.11], "O62": [6.7, 3.9, 7.17], "O63": [8.67, 10.06, 3.92], "O64": [8.17, 10.5, 0.97], "O65": [7.73, 10.59, 6.42], "O66": [5.39, 0.42, 5.21], "O67": [0.04, 0.58, 9.38], "O68": [8.01, 1.86, 4.66], "O69": [8.22, 2.55, 1.02], "O70": [10.43, 9.47, 0.98], "O71": [10.1, 3.4, 10.07], "O72": [6.35, 2.79, 2.83], "O73": [1.39, 9.46, 8.58], "O74": [2.65, 9.86, 1.26], "O75": [4.5, 3.23, 10.19], "O76": [6.45, 5.7, 3.11], "O77": [9.35, 8.56, 9.07], "O78": [8.32, 7.74, 6.36], "O79": [4.35, 6.46, 10.46], "O80": [1.32, 7.36, -0.02], "O81": [1.92, 4.76, 6.51], "O82": [9.19, 4.58, 6.39], "O83": [7.26, 7.95, 2.61], "O84": [0.71, 5.12, 1.68], "O85": [3.22, 0.03, 7.41], "O86": [4.56, 8.86, 6.66], "O87": [2.82, 10.2, 4.4], "O88": [4.4, 4.49, 7.96], "O89": [2.01, 4.9, 9.48], "O90": [1.53, 2.37, 8.52], "O91": [10.02, 1.42, 2.63], "O92": [5.3, 9.14, 0.75], "O93": [4.32, 7.93, 3.7], "O94": [5.84, 1.42, 7.87], "O95": [7.25, 7.6, 0.01], "O96": [9.37, 3.82, 3.69], "O97": [3.19, 0.66, 10.14], "O98": [7.31, 2.98, 9.57], "O99": [10.65, 9.31, 6.05], "O100": [2.78, 7.21, 8.01], "O101": [6.56, 5.01, 0.49], "O102": [8.53, 5.39, 9.23], "O103": [2.04, 7.79, 5.41], "O104": [9.96, 6.56, 4.15], "Ca105": [10.46, 2.01, 8.88]}}, "gap_in_hse06_ev": 3.7, "gap_in_r2scan_ev": 2.48, "levels": [{"charges": "0/−1", "above_valence_edge_in_hse06_ev": 0.7, "below_conduction_edge_in_hse06_ev": 3.0, "above_valence_edge_in_r2scan_ev": -0.01, "notes_on_hse06": ["Here the spin changes on the atoms beside the Ca, and hardly on the Ca itself."]}], "vertical_levels": [{"from_charge": "0", "to_charge": "−1", "above_valence_edge_in_hse06_ev": 2.18, "below_conduction_edge_in_hse06_ev": 1.51}], "states_in_hse06": [{"charge": "0", "unpaired_electrons": 1, "carriers": "on or beside the defect", "lowest_of_the_charges_tried_at_fermi_levels": "below 0.70 eV", "formation_energy_in_r2scan_ev": -0.55, "bonds_of_the_added_Ca": "O at 2.21, O at 2.21, O at 2.27, O at 2.28, O at 2.81 Å", "atoms_with_most_spin": [{"atom": "O71", "spin": 0.86, "from_the_added_atom_angstrom": 2.8, "bonds": "Ga at 1.89, Ga at 2.10, Ca at 2.81 Å"}], "other_minima": [{"uncorrected_energy_over_this_in_hse06_ev": -0.23, "unpaired_electrons": 1, "carriers": "some trapped elsewhere in the film"}], "unpaired_electrons_tried_in_either_method": [1], "starts": {"HSE06": 4, "r²SCAN": 9}, "largest_force_ev_per_angstrom": 0.034, "relaxed_positions_of_atoms_that_moved_over_0.15_angstrom": {"Ga5": [2.0, 0.22, 8.88], "Ga24": [3.03, 2.27, 10.57], "Ga25": [9.13, 2.93, 5.46], "Ga35": [0.87, 4.5, 10.88], "O51": [8.71, 2.32, 7.35], "O61": [3.75, 1.45, 2.28], "O67": [0.17, 0.44, 9.14], "O69": [8.35, 2.55, 0.92], "O71": [10.08, 3.58, 10.07], "O72": [6.4, 2.84, 2.66], "O73": [1.48, 9.23, 8.59], "O74": [2.78, 9.77, 1.42], "O90": [2.06, 2.37, 8.9], "O97": [3.14, 0.5, 10.31], "Ca105": [10.81, 1.93, 7.91]}}, {"charge": "−1", "unpaired_electrons": 0, "lowest_of_the_charges_tried_at_fermi_levels": "above 0.70 eV", "formation_energy_in_r2scan_ev": -0.56, "correction_included_in_hse06_ev": 0.05, "bonds_of_the_added_Ca": "O at 2.20, O at 2.21, O at 2.28, O at 2.38, O at 2.49 Å", "unpaired_electrons_tried_in_either_method": [0], "starts": {"HSE06": 2, "r²SCAN": 8}, "largest_force_ev_per_angstrom": 0.027, "relaxed_positions_of_atoms_that_moved_over_0.15_angstrom": {"Ga5": [1.99, 0.25, 8.84], "Ga24": [3.04, 2.28, 10.54], "Ga25": [9.15, 2.91, 5.49], "O51": [8.66, 2.32, 7.34], "O61": [3.76, 1.46, 2.34], "O67": [0.17, 0.45, 9.18], "O70": [10.57, 9.55, 0.97], "O71": [10.05, 3.54, 9.99], "O73": [1.47, 9.26, 8.58], "O74": [2.77, 9.81, 1.44], "O90": [2.08, 2.35, 8.87], "O97": [3.13, 0.5, 10.29], "Ca105": [10.68, 2.08, 8.22]}}]}